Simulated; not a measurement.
{"formula": "Ni7Ge3", "space_group": "C2/m", "property": "relaxed structure and formation energy", "method": {"name": "r²SCAN", "program": "dft", "known_error": "On alloys and other crystals with few anions or none in our tests, it missed measured formation enthalpies by 0.05 eV per atom and volumes by 1.5% on average. Its competing phases and elements may have used one too. Put on one zero, their energies agreed within 0.13 meV per atom in nine of ten, but about one magnetic run in fifty ended in another state."}, "notes": ["A learned potential took the relaxation's first steps, and DFT finished it. No distortion of lower symmetry was looked for, except any that an order of spins or orbitals brings, so the crystal may be unstable against one.", "The hull is built from a list of measured and predicted phases of these elements, in the same method. Most of those were relaxed by a learned potential and then loosely by DFT, which in a few left the potential's cell as it was.", "In our tests the cohesive energies of 22 transition metals missed by 0.4 eV per atom on average, and a compound carries its elements' errors in proportion.", "The states at the Fermi level are averaged over about 0.1 eV.", "A label such as Ni1 counts that element's sites, in the structure's order.", "The formation energy is relative to ferromagnetic fcc Ni and diamond Ge.", "Our list of phases has no other structure of this formula, so none was compared."], "structure": {"cell": {"a": 12.743, "b": 3.645, "c": 5.02, "beta": 103.56}, "sites": [["Ni", "2a", 0, 0, 0], ["Ni", "4i", 0.2036, 0, 0.6314], ["Ni", "4i", 0.3859, 0, 0.1515], ["Ni", "4i", 0.4113, 0, 0.6679], ["Ge", "2c", 0, 0, 0.5], ["Ge", "4i", 0.191, 0, 0.1514]], "relaxed_in": "r²SCAN", "before_relaxation": {"source": "a calculated one from the Alexandria database", "space_group": "C2/m", "cell": {"a": 12.895, "b": 3.69, "c": 5.084, "beta": 103.44}, "sites": [["Ni", "2a", 0, 0, 0], ["Ni", "4i", 0.204, 0, 0.6318], ["Ni", "4i", 0.3852, 0, 0.1501], ["Ni", "4i", 0.4119, 0, 0.6668], ["Ge", "2c", 0, 0, 0.5], ["Ge", "4i", 0.1906, 0, 0.1517]]}}, "values": {"formation_energy_eV_per_atom": -0.216, "energy_above_hull_meV_per_atom": 38, "cohesive_energy_eV_per_atom": 4.64, "band_gap_eV": 0.0, "states_at_fermi_level_per_eV_per_atom": 0.49, "unenhanced_sommerfeld_coefficient_mJ_per_K2_per_mol_of_atoms": 1.16, "density_g_per_cm3": 9.21, "volume_Å3_per_atom": 11.33, "magnetic_order": "none", "dimensions_of_bonding": 3, "is_polar": false, "nearest_neighbours_Å": {"Ni–Ge": 2.37}, "neighbours": {"Ni1": "4 Ge (2 at 2.37 and 2 at 2.51 Å) and 8 Ni (4 at 2.55 and 4 at 2.56 Å) [cuboctahedron]", "Ni2": "5 Ge at 2.37 to 2.65 Å and 7 Ni at 2.53 to 2.68 Å", "Ni3": "5 Ge (2 at 2.43, 1 at 2.48 and 2 at 2.70 Å) and 7 Ni at 2.52 to 2.56 Å", "Ni4": "4 Ge (2 at 2.40 and 2 at 2.53 Å) and 8 Ni at 2.52 to 2.61 Å [cuboctahedron]", "Ge1": "12 Ni at 2.40 to 2.70 Å [cuboctahedron]", "Ge2": "10 Ni at 2.37 to 2.65 Å"}, "shortest_distances_of_other_pairs_Å": {"Ge–Ge": 2.99}, "lowest_mixture_of_other_formulas": [{"formula": "Ni3Ge", "space_group": "Pm-3m", "share_of_atoms": 0.6, "formation_energy_eV_per_atom": -0.244, "structure_is_from": "the Materials Project"}, {"formula": "Ni5Ge3", "space_group": "C2/c", "share_of_atoms": 0.4, "formation_energy_eV_per_atom": -0.27, "structure_is_from": "the Materials Project"}], "energy_above_that_mixture_meV_per_atom": 38}, "notes_on_the_results": {"notes": ["The relaxed crystal is itself among the listed phases, one from Alexandria.", "No lower state came from starting with parallel or opposed spins."]}, "run_times": {"relaxation_and_ground_state": ["The learned potential PET-OMat, first guess at the structure, which DFT may not use (10 atoms): 10 s on 4 vCPUs (AMD EPYC).", "r²SCAN single point, 2 runs (10 atoms): 13 s (315 k-points, light settings) and 18 s (80 k-points, spin-polarised) on 4 vCPUs (AMD EPYC).", "r²SCAN single point, 9 runs (10 atoms): from 8 s to 17 s (both of those: 315 k-points, spin-polarised, light settings) on 16 vCPUs (AMD EPYC), summing to 1.7 min.", "r²SCAN relaxation, 2 runs (10 atoms): 17 s (360 k-points, 8 steps) and 23 s (800 k-points, 4 steps) on 16 vCPUs (AMD EPYC).", "r²SCAN single point with band energies (10 atoms, 392 k-points, bands at 514 k-points): 20 s on 16 vCPUs (AMD EPYC).", "Together these used 46 vCPU-minutes."]}}